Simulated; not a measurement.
{"material": "amorphous Nb₅₀Ti₅₀ oxide", "family": "optical oxide films and glasses", "design": {"base": "Ti", "second": "Nb", "second_percent": 50, "third": null, "third_percent": 0, "fourth": null, "fourth_percent": 0}, "nominal_atomic_percent": {"Nb": 15.38, "O": 69.23, "Ti": 15.38}, "method": "One cell of this glass, which learned potentials quenched from the melt and DFT then relaxed. One cell's values scatter about the glass's. Springs kept the hot anions from pairing. So fast a quench leaves more disorder than a real glass has, and the composition may really crystallise or unmix. VASP then calculated the cells in r²SCAN+rVV10 at one k-point, without spin. A cell counts as relaxed if no force is over 0.15 eV/Å. A learned potential proposes how the ions follow a strain or a field, and directions in which it slides are pinned. That can leave one cell's modulus a fifth too high. The moduli are Voigt's averages, an upper bound. Neighbours are counted within 1.32 times the cation's usual distance to its three nearest anions, and their means are over the cations. The mean bond length averages each kind of bond's median. The formation energy is from the elements' crystals and molecules, whose runs had their own cutoff and k-meshes, with no correction. The electrons' responses are plain r²SCAN's. The spectrum is of independent electrons on a finer mesh, with the empty bands raised by HSE06's shift. Tauc's line is fitted where α is 30,000 to 200,000 per cm, and no gap is given where it ends well below the cells' lowest transitions. The index is at 633 nm, from ε∞ in a finite field, with that spectrum's dispersion.", "check_against_measurements": {"summary": "Against measurements on dense films and bulk glasses of oxides and oxynitrides, this method's mean error, and its root-mean-square error in a change, were: density 1% low and 5% (45 cases); Young's modulus 18% low and 21% (29 cases); index 1% high and 3% (34 cases); dielectric constant κ 3% low and 37% (76 cases); Tauc gap 13% low and 23% (31 cases, and 1 with no value). Over amorphous materials of all sorts, they were 1% high and 2% for 50 bond lengths, and 1% high and 13% for 53 coordination numbers. No formation energy or thermal conductivity was compared.", "properties": {"density": {"bar": "met", "least_change_taken_as_resolved": "12%"}, "Young's modulus": {"bar": "missed, with an error in a change of 21% (23% among films), against a bar of 11% and 64% for predicting no change", "least_change_taken_as_resolved": "26%"}, "refractive index": {"bar": "missed, with an error in a change of 4.1% among films, against a bar of 3.5% and 19% for predicting no change", "least_change_taken_as_resolved": "7%"}, "dielectric constant κ": {"bar": "missed, with an error in a change of 37% (45% among films), against a bar of 15% and 90% for predicting no change", "least_change_taken_as_resolved": "57%"}, "Tauc gap": {"bar": "missed, with an error in a change of 23%, against a bar of 9% and 39% for predicting no change", "least_change_taken_as_resolved": "26%"}, "mean bond length": {"bar": "missed, with an error in a change of 2.7% among films, against a bar of 2% and 22% for predicting no change", "least_change_taken_as_resolved": "4%"}, "mean coordination number": {"bar": "missed, with an error in a change of 13% (15% among films), against a bar of 10% and 69% for predicting no change", "least_change_taken_as_resolved": "17%"}}}, "atoms_in_the_cell": {"Nb": 16, "O": 72, "Ti": 16}, "density_g_per_cm3": 4.239, "youngs_modulus_gpa": 93.822, "mean_coordination": 5.625, "mean_bond_length_angstrom": 1.952, "formation_energy_ev_per_atom": -3.042, "static_dielectric_constant": 28.95, "refractive_index": 2.3, "tauc_gap_ev": 4.09, "bulk_modulus_gpa": 72.152, "shear_modulus_gpa": 36.555, "electronic_dielectric_constant": 4.984, "hse06_gap_between_levels_at_gamma_ev": 4.157, "failures": [], "structure_from_the_learned_potential": {"cubic_cell_side_angstrom": 11.004, "positions_angstrom": {"Nb": [[10.996, 3.808, 7.753], [5.498, 4.476, 5.079], [9.262, 8.03, 1.051], [9.045, 3.781, 5.379], [9.975, 9.417, 8.299], [4.006, 7.338, 5.683], [6.348, 9.776, 2.074], [8.941, 6.836, 6.571], [5.08, 2.007, 2.168], [5.296, 0.508, 7.064], [0.673, 5.996, 4.772], [1.008, 8.531, 10.56], [7.396, 1.165, 9.074], [0.286, 9.251, 3.265], [1.191, 2.326, 10.889], [7.237, 9.391, 5.599]], "O": [[9.402, 8.221, 2.948], [10.708, 10.821, 7.28], [3.602, 1.143, 2.85], [8.982, 6.094, 1.797], [1.053, 5.261, 8.37], [9.375, 4.973, 7.292], [9.751, 2.426, 6.538], [9.961, 9.268, 10.298], [5.393, 3.278, 3.425], [10.959, 0.841, 10.746], [5.088, 7.787, 9.696], [5.549, 8.324, 5.338], [6.566, 5.475, 9.578], [6.723, 7.699, 2.338], [7.891, 7.613, 5.075], [0.338, 5.177, 2.879], [10.798, 7.136, 6.005], [5.185, 5.719, 6.469], [7.306, 6.776, 7.67], [4.593, 2.594, 0.474], [4.047, 5.384, 9.382], [1.459, 2.838, 7.121], [5.217, 3.153, 9.172], [8.558, 10.731, 8.841], [9.596, 0.619, 2.104], [3.887, 7.536, 7.485], [8.336, 0.137, 5.726], [9.152, 5.676, 4.728], [3.624, 1.261, 7.767], [8.904, 3.007, 3.716], [2.556, 1.141, 10.695], [2.968, 8.872, 5.124], [2.339, 3.066, 4.443], [6.214, 9.895, 7.236], [10.945, 9.395, 1.325], [4.514, 3.136, 5.963], [7.206, 3.984, 5.747], [7.229, 9.897, 3.85], [4.893, 0.208, 5.293], [9.658, 7.361, 8.451], [8.15, 9.706, 1.068], [7.097, 3.665, 0.459], [0.01, 1.548, 4.212], [1.197, 4.535, 0.232], [2.56, 3.284, 9.645], [9.296, 5.055, 10.268], [5.598, 0.608, 9.349], [4.718, 9.688, 3.075], [10.862, 2.95, 9.386], [2.323, 6.086, 5.474], [5.006, 5.17, 1.143], [10.893, 7.029, 0.451], [10.526, 10.006, 4.741], [8.12, 2.894, 8.966], [8.835, 8.895, 6.803], [1.073, 2.185, 1.901], [2.406, 0.73, 5.258], [6.747, 5.446, 3.525], [2.474, 9.499, 0.078], [8.255, 1.317, 10.899], [4.425, 5.963, 4.065], [6.422, 0.727, 2.057], [9.964, 3.373, 1.122], [5.303, 9.637, 0.523], [0.065, 4.354, 5.544], [0.835, 8.941, 8.748], [1.788, 10.436, 3.185], [4.041, 7.515, 1.608], [2.266, 7.08, 10.362], [1.007, 7.621, 3.566], [8.017, 7.457, 10.698], [6.763, 1.58, 7.229]], "Ti": [[1.833, 1.595, 3.593], [2.837, 2.316, 6.09], [3.978, 1.942, 9.579], [5.241, 6.519, 8.466], [2.225, 5.235, 9.765], [8.069, 6.624, 3.373], [8.283, 6.322, 9.381], [10.185, 2.169, 2.625], [9.485, 10.995, 0.352], [10.031, 0.534, 5.731], [5.572, 4.303, 10.604], [4.02, 8.403, 0.067], [5.243, 6.374, 2.418], [3.483, 10.325, 4.211], [10.691, 5.21, 1.251], [8.65, 3.363, 10.675]]}}, "structure_relaxed_by_dft": {"cubic_cell_side_angstrom": 11.007, "positions_angstrom": {"Nb": [[10.988, 3.815, 7.771], [5.506, 4.478, 5.086], [9.248, 8.012, 1.03], [9.056, 3.778, 5.379], [9.964, 9.402, 8.301], [3.986, 7.335, 5.69], [6.388, 9.79, 2.072], [8.928, 6.839, 6.553], [5.091, 2.05, 2.151], [5.301, 0.564, 7.042], [0.653, 6.009, 4.775], [1.01, 8.526, 10.581], [7.405, 1.153, 9.054], [0.284, 9.275, 3.254], [1.202, 2.322, 10.886], [7.21, 9.412, 5.617]], "O": [[9.404, 8.213, 2.931], [10.68, 10.809, 7.264], [3.631, 1.166, 2.848], [8.982, 6.08, 1.785], [1.032, 5.266, 8.407], [9.355, 4.977, 7.297], [9.744, 2.421, 6.536], [9.949, 9.234, 10.311], [5.39, 3.31, 3.431], [10.999, 0.819, 10.736], [5.081, 7.761, 9.706], [5.549, 8.318, 5.382], [6.571, 5.446, 9.555], [6.739, 7.7, 2.328], [7.869, 7.614, 5.071], [0.327, 5.178, 2.894], [10.784, 7.152, 6.021], [5.137, 5.679, 6.506], [7.287, 6.778, 7.667], [4.545, 2.661, 0.481], [4.055, 5.368, 9.416], [1.445, 2.853, 7.129], [5.239, 3.132, 9.187], [8.563, 10.698, 8.856], [9.648, 0.592, 2.106], [3.864, 7.512, 7.501], [8.305, 0.154, 5.739], [9.173, 5.685, 4.717], [3.631, 1.276, 7.766], [8.9, 2.996, 3.719], [2.588, 1.142, 10.726], [2.978, 8.864, 5.094], [2.344, 3.112, 4.432], [6.214, 9.948, 7.263], [10.973, 9.385, 1.312], [4.564, 3.07, 5.966], [7.219, 4.035, 5.75], [7.228, 9.89, 3.843], [4.952, 0.162, 5.273], [9.629, 7.362, 8.446], [8.172, 9.708, 1.066], [7.089, 3.62, 0.449], [0.038, 1.571, 4.21], [1.208, 4.513, 0.246], [2.54, 3.268, 9.61], [9.308, 5.047, 10.267], [5.61, 0.615, 9.343], [4.722, 9.702, 3.044], [10.856, 2.949, 9.414], [2.306, 6.095, 5.477], [5.068, 5.2, 1.163], [10.895, 7.019, 0.456], [10.473, 10.036, 4.704], [8.136, 2.894, 8.971], [8.806, 8.896, 6.792], [1.081, 2.187, 1.902], [2.461, 0.775, 5.254], [6.747, 5.469, 3.557], [2.492, 9.494, 0.08], [8.294, 1.306, 10.886], [4.426, 5.966, 4.093], [6.401, 0.736, 2.021], [9.971, 3.374, 1.135], [5.342, 9.626, 0.511], [0.048, 4.364, 5.576], [0.818, 8.935, 8.764], [1.78, 10.471, 3.211], [4.029, 7.524, 1.635], [2.244, 7.06, 10.38], [0.99, 7.645, 3.591], [7.997, 7.424, 10.703], [6.795, 1.615, 7.231]], "Ti": [[1.848, 1.616, 3.574], [2.832, 2.371, 6.066], [3.956, 1.95, 9.569], [5.249, 6.505, 8.455], [2.229, 5.227, 9.784], [8.091, 6.628, 3.387], [8.276, 6.295, 9.373], [10.189, 2.166, 2.626], [9.513, 10.986, 0.338], [10.007, 0.534, 5.724], [5.564, 4.305, 10.61], [4.046, 8.414, 0.084], [5.25, 6.407, 2.437], [3.515, 10.33, 4.202], [10.686, 5.206, 1.258], [8.658, 3.349, 10.672]]}}, "run_times": ["melt and quench on the learned potential PET-MAD-S 1.6 (with VASP's single points, to correct its pressure), 6 runs (104 atoms): 4,145 to 6,263 s each on 4 vCPUs (AMD EPYC, Intel Xeon).", "r²SCAN+rVV10 relaxation in VASP, 6 runs (104 atoms): 454 to 1,644 s each on 16 vCPUs (AMD EPYC, Intel Xeon).", "r²SCAN response to a field in VASP, 4 runs (104 atoms): 1,837 to 4,402 s each on 16 vCPUs (AMD EPYC, Intel Xeon).", "r²SCAN response to a field in VASP (again, by damped steps, as the Born charges had missed their sum rule) (104 atoms): 4,666 s on 16 vCPUs (AMD EPYC).", "r²SCAN+rVV10 force constants in VASP, 4 runs (104 atoms): 670 to 1,038 s each on 16 vCPUs (AMD EPYC, Intel Xeon).", "r²SCAN+rVV10 elastic constants in VASP, 6 runs (104 atoms): 879 to 4,014 s each on 16 vCPUs (AMD EPYC, Intel Xeon).", "HSE06 levels in VASP, 4 runs (104 atoms): 205 to 499 s each on 16 vCPUs (AMD EPYC, Intel Xeon).", "r²SCAN optical spectrum in VASP, 4 runs (104 atoms): 530 to 1,083 s each on 16 vCPUs (AMD EPYC, Intel Xeon)."]}